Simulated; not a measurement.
{"formula": "NaAsS2", "space_group": "P2_1/c", "property": "relaxed structure and ground state", "method": {"name": "PBE", "program": "dft", "in_general": "The crystal is relaxed with density functional theory in a plane-wave PAW code, using PBE, a GGA functional, with spin. DFT starts from a learned potential's guess (PET-MAD or PET-OMat) where that lies near the starting structure, and from the starting structure too where the guess goes far. A few collinear magnetic orders are tried wherever a moment survives, and the relaxation keeps the starting symmetry unless such an order lowers it. All this is at 0 K, for perfectly ordered crystals, without zero-point energy, spin–orbit coupling, a Hubbard U or long-range dispersion forces."}, "values": {"volume_Å3_per_atom": 24.76, "density_g_per_cm3": 2.72, "formation_energy_eV_per_atom": -0.614, "band_gap_eV": 1.33, "least_direct_gap_eV": 1.33, "magnetic_order": "none"}, "structure": {"cell": {"a": 5.981, "b": 11.742, "c": 5.642, "beta": 88.9}, "sites": [["Na", "4e", -0.0131, 0.1252, 0.2571], ["As", "4e", 0.4287, 0.1462, 0.7294], ["S", "4e", 0.0637, 0.1263, 0.7559], ["S", "4e", 0.508, 0.6604, 0.1855]], "relaxed_in": "PBE", "starting_structure": "a measured one from the Crystallography Open Database", "before_relaxation": {"space_group": "P2_1/c", "cell": {"a": 5.859, "b": 11.291, "c": 5.569, "beta": 92.95}, "sites": [["Na", "4e", 0.0095, 0.1246, 0.2687], ["As", "4e", 0.4606, 0.1416, 0.7779], ["S", "4e", 0.0922, 0.1242, 0.7753], ["S", "4e", 0.4768, 0.6607, 0.1303]]}}, "measured": ["Measured at an unlisted temperature: a = 5.859 Å, b = 11.291 Å, c = 5.569 Å and β = 92.95° (Palazzi and Jaulmes, Acta Crystallographica B 33, 908, 1977; COD 2107325). The relaxed volume is 7.7% larger. In the measured cell, the relaxed fractional coordinates put the farthest atom 0.35 Å from its measured place."], "notes_on_the_results": {"notes": ["Relaxed NaAsS₂: space group P2_1/c, 16 atoms in the primitive cell, 24.76 Å³ per atom, 2.72 g/cm³", "Neighbours: Na has 6 S at 2.86 to 3.07 Å [NaS₆ octahedron, angles 73 to 104°]. As has 3 S (1 at 2.20, 1 at 2.35 and 1 at 2.37 Å) [AsS₃ trigonal pyramid]. S1 has 1 As at 2.20 Å and 4 Na (2 at 2.86, 1 at 2.95 and 1 at 2.97 Å). S2 has 2 As at 2.35 and 2.37 Å (104° apart) and 2 Na at 3.00 and 3.07 Å.", "DFT ends in this structure both from the starting structure and from a learned potential's guess.", "Formation energy: −0.614 eV per atom, from bcc Na (space group Im-3m), grey As (space group R-3m) and orthorhombic S₈ (space group Fddd).", "Magnetism: no moments survive from a start with parallel spins.", "Band gap (PBE): 1.33 eV, direct, at the zone-boundary point k = (0.5, 0, 0). Here k is in the reciprocal axes of the conventional cell."]}, "run_times": {"this_calculation": ["PBE single point, 3 runs (16 atoms): from 19 s (24 k-points, spin-polarised) to 25 s (100 k-points) on 4 vCPUs (Intel Xeon), summing to 65 s.", "PBE relaxation, 2 runs (16 atoms): 21 s (16 k-points, 6 steps) and 27 s (24 k-points, 7 steps) on 4 vCPUs (Intel Xeon).", "PBE single point with band energies, 2 runs (16 atoms, 24 k-points): 12 s (bands at 5 k-points) and 18 s (bands at 53 k-points) on 4 vCPUs (Intel Xeon).", "Together these used 9.5 vCPU-minutes."]}}